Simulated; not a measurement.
{"formula": "RuIrO4", "space_group": "I4_1md", "property": "Bader charges", "method": {"name": "r²SCAN, with Bader's analysis of the density", "program": "our DFT code", "known_error": "In our tests on over 100 crystals, our DFT code's and VASP's mean charges of an element differed by 0.01 e in the median, and by about 0.3 e at most, in perchlorates, where our DFT code's match a calculation with all the electrons."}, "notes": ["A Bader charge is not an oxidation state: in a salt it's usually smaller, and in an alloy it also counts how the atoms share the space.", "Our own script averages the atoms' charges, and gives any maximum of the density on a bond between two like atoms of a non-metal or metalloid to those atoms.", "Electrons between the atoms, as in an electride, count as an atom's unless the density has a maximum there.", "The values leave out spin–orbit coupling.", "The remaining notes are on the crystal's structure and ground state.", "Without a U, r²SCAN can turn an insulating oxide or halide with moments into a metal.", "The magnetic orders were compared without spin–orbit coupling, which is strong on Ru, and can change which is lowest.", "r²SCAN can give a metal moments that are too large, or that the real one lacks, and can choose the wrong order."], "structure": {"cell": {"a": 6.344, "c": 6.286}, "sites": [["Ru", "4a", 0, 0, 0], ["Ir", "4a", 0, 0, 0.4986], ["O", "8b", 0, 0.1926, 0.7502], ["O", "8b", 0, 0.1926, 0.2484]], "relaxed_in": "r²SCAN", "starting_structure": "a calculated one from the Open Quantum Materials Database"}, "values": {"mean_charges_e": {"Ru": 1.86, "Ir": 1.88, "O": -0.93}, "mean_basin_volumes_Å3": {"Ru": 10.8, "Ir": 12.0, "O": 10.1}}, "ground_state": {"method": "r²SCAN", "program": "our DFT code", "energy_above_hull_meV_per_atom": 0, "magnetic_order": "antiferromagnetic"}, "notes_on_the_results": {"notes": ["The remaining notes are on the crystal's structure and ground state.", "Spin–orbit coupling takes the ground state's density of states at the Fermi level from 0.23 to 0.28 per eV per atom."]}, "run_times": {"this_property": ["Our DFT code, r²SCAN single point with Bader charges (12 atoms, 9×9×9 k-mesh, spin-polarised): 69 s on 16 vCPUs (AMD EPYC)."]}}